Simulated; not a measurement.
{"formula": "In4As3P", "space_group": "Pmm2", "property": "band gap", "method": {"name": "HSE06, without phonons or spin–orbit coupling, but for the values that name the coupling", "program": "dft"}, "notes": ["In our tests on 16 gaps under 4 eV, HSE06 with the coupling was 0.2 eV narrower than measured on average, and it can be 1 eV narrower in an ionic crystal."], "values": {"band_gap_eV": 0.64, "gap_type": "direct", "valence_top_at": "Γ", "conduction_bottom_at": "Γ", "least_direct_gap_eV": 0.64, "band_gap_with_spin_orbit_eV": 0.56}, "structure": {"cell": {"a": 4.264, "b": 8.531, "c": 6.032}, "sites": [["In", "1a", 0, 0, 0], ["In", "1b", 0, 0.5, 0.0153], ["In", "2h", 0.5, 0.2559, 0.4997], ["As", "1c", 0.5, 0, 0.2544], ["As", "2g", 0, 0.2536, 0.7538], ["P", "1d", 0.5, 0.5, 0.2533]], "relaxed_in": "r²SCAN+rVV10", "starting_structure": "a calculated one from the Materials Project"}, "ground_state": {"method": "r²SCAN+rVV10", "program": "dft", "energy_above_hull_meV_per_atom": 2, "band_gap_eV": 0.33, "magnetic_order": "none"}, "notes_on_the_results": {"notes": ["The gap with spin–orbit coupling is HSE06's, less the 0.08 eV that the coupling takes from the gap in r²SCAN on this structure."], "on_the_method": {"known_error": "In our tests on 27 semiconductors to which it gave under 1 eV, HSE06 missed the measured gap by 0.2 eV on average."}}, "run_times": {"this_property": ["HSE06 single point with band energies (8 atoms, 108 k-points, bands at 3 k-points): 1.9 min on 16 vCPUs (AMD EPYC).", "r²SCAN single point, 2 runs (8 atoms): 4 s (54 k-points) and 9 s (180 k-points) on 4 vCPUs (AMD EPYC).", "r²SCAN single point with band energies (8 atoms, 108 k-points, bands at 135 k-points): 12 s on 16 vCPUs (AMD EPYC).", "r²SCAN single point with band energies, 2 runs (8 atoms, 108 k-points): 7 s (bands at 5 k-points) and 10 s (bands at 17 k-points) on 4 vCPUs (AMD EPYC).", "r²SCAN+SOC single point with band energies (8 atoms, 80 k-points, with a search for the band edges): 1.7 min on 16 vCPUs (AMD EPYC).", "Together these used 63 vCPU-minutes.", "Of these, the runs added for a study of the band edges with spin–orbit coupling used 32 vCPU-minutes."]}}